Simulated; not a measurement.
{"property": "capture of carriers at a defect's level", "host": "wurtzite GaN", "formula": "GaN", "space_group": "P6_3mc", "defect": "Ga on a site of N", "symbol": "Ga_N", "level": "(+3/+2)", "series": ["Capture at the levels of Ga_N in wurtzite GaN", "Capture at the (+3/+2) level of Ga_N in wurtzite GaN, alone and with a neighbouring defect", "Capture at the (+3/+2) level of defects on a site of N in wurtzite GaN", "Capture at the (+3/+2) level of Ga on an anion's site, in several hosts"], "method": "Every value is calculated by DFT, and not measured, in our plane-wave PAW DFT code. Each is under its method's name: the screened hybrid HSE06; DD-r²SCAN, which is r²SCAN with a share of 1/ε∞ = 0.184 of unscreened exact exchange; the middle-range hybrid HISS; or plain r²SCAN, whose gap is too narrow. The cell has 156 sites, on r²SCAN's lattice, with one mean-value k-point and smooth cutoffs centred on 480 eV (HSE06 and HISS) and 510 eV (DD-r²SCAN and r²SCAN). Each charge's start came from a search of many sites, shapes and spins in r²SCAN and HSE06. HSE06 relaxed those starts. To find two states that a downhill path joins, one charge's structure is then given the other charge and relaxed. Each method relaxed both states at those spins, and followed each along the line through the minima, with closed shells kept unpolarised. Lower electronic states were searched for at both minima's structures, and not at the other points. The points take a looser SCF tolerance than the default, which moved a test's energy by under 0.2 meV. Where the carrier leaves its orbital on the defect, the difference of the two curves is extended as a straight line. Levels have Kumagai and Oba's correction (Phys. Rev. B 89, 195205), and count from that method's own band edges. The ions beyond the cell are added, as a second vibration that a point charge displaces, to the relaxation energies, Huang–Rhys factors, light, barriers and cross-sections. Cross-sections follow Alkauskas, Yan and Van de Walle (Phys. Rev. B 90, 075202), on each method's anharmonic curves. All take HSE06's electron–phonon coupling with the bands within 26 meV of the edge, uncorrected for the cell's charge, and a point charge's Sommerfeld factor at HSE06's harmonic mean mass. That analysis is by our own code. There is no spin–orbit coupling, dispersion term, vibrational entropy or narrowing of the gap by vibrations.", "lab_check": {"result": "This kind missed most of the marks that were set before it was compared with measurements. Only its levels passed. The figures are HSE06's, mostly for Si, Ge and GaN, and no gate oxide or silicon nitride was checked.", "levels": "Passed in HSE06 and DD-r²SCAN, and missed in the other two. 55 of 57 were found, and missed by 0.13 eV on average (10% of the gap), and by up to 0.67. DD-r²SCAN's missed by 0.13, HISS's by 0.18 and r²SCAN's by 0.28. Differences within a host missed by 0.14 eV, which is 90% of their mean size, though those over 0.2 eV had the right sign in 93% of pairs. The only three in oxides (Ga₂O₃ and ZnO) were all about 0.4 eV too shallow (34 to 71% of their depth). HSE06's gaps of GaN and AlN are 8% too narrow, and the other hybrids' 5 to 16% too wide. Oxides' gaps may be further off.", "relaxation_energies": "Missed. 20 were too large by 0.17 eV on average (53% of the measured mean), as an offset and not a factor, and the other hybrids' were larger still. In GaN about 0.07 eV of that comes from how the measured ones are defined. Changes within a host were good to 28%, and those over 0.1 eV had the right sign in 96% of pairs. Ten phonon energies were 37% too low, largely as they leave out the ions beyond the cell.", "light": "Missed. All 16 energies were too low, by 0.45 eV on average (17%; DD-r²SCAN's missed by 12% and HISS's by 11%) and by up to 1.3 in ZnO, though changes over 0.2 eV within a host all had the right sign. Ten widths in GaN were within 11% on average, but their order was unreliable.", "cross_sections": "Missed badly. 30 of 44 got a value. The 16 that release under three times their relaxation energy were off by a median factor of 10, and by up to 10⁵. The other 14 were off by a median factor of about 6,000, and by up to 10¹⁰ or more, nearly all too low, as were all 7 at attractive centres.", "barriers": "Missed. The cross-sections' own had a value for only 11, which missed by 0.02 eV on average, or as much as their size. Of the 16 classical barriers on the curves, 8 were under 0.1 eV, and the rest were 0.12 to 2.3 eV. So a high barrier or a small cross-section here doesn't show that the real capture is slow."}, "known_error": "A random sample, of 69 levels of 25 defects, was repeated in HSE06 in a cell about twice as large, at one k-point. In gaps over 2 eV the levels moved by 0.3% of the gap on average, the relaxation energies by 1.5% of their mean and the barriers by 5% of theirs. In narrower gaps those were 1.3%, 7% and 27%, the last mostly in a few cases. Cross-sections typically moved under twofold, but at worst by over 10⁵ (in Ge). By the later, fuller set of those repeats, about one in nine distances between the minima, and one in seven Huang–Rhys factors, moved by 10% or more. Searching 26 crossings in all coordinates changed their barriers by about 20% of their mean, and lowered 5 by over 0.1 eV. In a small cell, VASP's HSE06 repeated 172 sums of the two relaxation energies to 0.3% of their mean in the wider gaps, and to 0.5% in the narrower. In one more it ended in another electronic state, and was 55% higher. A barrier that rests on an extended curve is rough. Searching 47 defects again, with three times the random moves, found a state that was over 0.1 eV lower at 5 of their 154 stable charges (3%), all in oxides.", "definitions": "Q is the mass-weighted distance along the straight line from the higher charge's minimum (x = 0) to the lower's (x = 1). A charge's relaxation energy is its energy at the other's structure above its own minimum. Its phonon energy is from the cell's curvature along Q about that minimum, and its Huang–Rhys factor counts the phonons in its relaxation. A barrier on the curves is the least classical energy at which the two states meet, with the carrier at its band's edge. Tunnelling or a crossing off the line can make a real activation energy far lower, and a repulsive centre's field adds to it. Marcus's is (released − λ)²/4λ, for the mean relaxation energy λ, where the two are within twofold. A capture is inverted if it releases more than the final charge's relaxation energy. Light's energies are vertical ones, between the level and that band's edge. They're given where they lie in the gap and both charges keep the carrier on the defect, and don't show that it glows. A width is at half height, for a Gaussian. It takes one vibration along the line for all those in the cell, and so is narrower than they would give wherever soft and stiff ones both take part. A cross-section is for direct capture by many phonons alone, into one final structure, and is the coefficient over √(3kT/m), with the density-of-states mass. It leaves out capture through excited or hydrogen-like states, other vibrations, Auger capture and light, so a real one can be far larger. The carrier is taken to be in its band, though many oxides trap holes by themselves. A host's atom between the sites, with an empty site beside it, has sometimes just swung aside by about 1 Å, with its bonds whole. A small v is a vacancy.", "notes_with_values_in_HSE06_unless_they_name_another_method": ["Some of these results are doubtful; see the notes after them."], "band_gap_eV": {"HSE06": 3.21, "DD-r²SCAN": 3.69, "HISS": 4.06, "r²SCAN": 2.36}, "level_above_valence_band_eV": {"HSE06": 1.05, "DD-r²SCAN": 1.17, "HISS": 1.37, "r²SCAN": 0.31}, "distance_between_the_minima_u½Å": {"HSE06": 10.13, "DD-r²SCAN": 10.02, "HISS": 10.14, "r²SCAN": 10.97}, "longest_move_of_an_atom_Å": {"HSE06": 1.12, "DD-r²SCAN": 1.11, "HISS": 1.13, "r²SCAN": 1.21}, "part_of_each_relaxation_energy_from_ions_beyond_the_cell_eV": 0.14, "states": [{"charge": 3, "net_spin_μB": 1, "structure_in_HSE06": "One Ga lies between the sites, with 2 N at 2.12 Å and 3 Ga at 2.39 Å. A 4-fold site of N is empty, 1.25 Å from the Ga.", "relaxation_energy_eV": {"HSE06": 0.84, "DD-r²SCAN": 0.85, "HISS": 0.98, "r²SCAN": 0.59}, "phonon_energy_meV": {"HSE06": 21, "DD-r²SCAN": 21, "HISS": 22, "r²SCAN": 20}, "Huang_Rhys_factor": {"HSE06": 35.0, "DD-r²SCAN": 35.0, "HISS": 39.0, "r²SCAN": 24.0}}, {"charge": 2, "net_spin_μB": 2, "structure_in_HSE06": "One Ga lies on a 4-fold site of N, with 4 Ga at 2.36 to 2.55 Å.", "relaxation_energy_eV": {"HSE06": 1.42, "DD-r²SCAN": 1.49, "HISS": 1.58, "r²SCAN": 1.48}, "phonon_energy_meV": {"HSE06": 15, "DD-r²SCAN": 16, "HISS": 16, "r²SCAN": 20}, "Huang_Rhys_factor": {"HSE06": 86.0, "DD-r²SCAN": 87.0, "HISS": 93.0, "r²SCAN": 67.0}}], "electron_capture": {"reaction": "Ga_N(+3) + e⁻ → Ga_N(+2)", "centre": "attractive", "energy_released_eV": {"HSE06": 2.16, "DD-r²SCAN": 2.52, "HISS": 2.68, "r²SCAN": 2.06}, "barrier_rests_on_an_extended_curve_in": "HSE06, DD-r²SCAN, HISS and r²SCAN", "Marcus's_barrier_eV": {"HSE06": 0.23, "DD-r²SCAN": 0.39, "HISS": 0.38}, "emitted_light_eV": {"HSE06": 0.74, "DD-r²SCAN": 1.03, "HISS": 1.1, "r²SCAN": 0.58}, "its_width_at_0_K_eV": {"HSE06": 0.35, "DD-r²SCAN": 0.36, "HISS": 0.36, "r²SCAN": 0.34}, "absorbed_light_that_frees_the_carrier_eV": {"HSE06": 3.0, "DD-r²SCAN": 3.37, "HISS": 3.67}, "doubts_on_the_cross_section": "With the coupling at Ga_N(+3) instead, HSE06 gives 1.5e-18 cm². An attractive centre often captures much faster through its hydrogen-like states.", "direct_multiphonon_cross_section_at_300_K_cm²": {"HSE06": 7.3e-20, "DD-r²SCAN": 6.2e-22, "HISS": 2.4e-22, "r²SCAN": 5.4e-19}, "its_range_among_the_hybrids_in_decades": 2.5, "in_HSE06": {"coupling_eV_per_u½Å": 0.0001, "coupling_taken_at": "Ga_N(+2)", "Sommerfeld_factor_at_300_K": 22.0, "coefficient_at_300_K_cm³_per_s": 1.9e-12, "cross_section_cm²": {"150 K": 4.7e-20, "450 K": 1.3e-19}, "its_activation_energy_near_300_K_eV": 0.03}}, "hole_capture": {"reaction": "Ga_N(+2) + h⁺ → Ga_N(+3)", "centre": "repulsive", "energy_released_eV": {"HSE06": 1.05, "DD-r²SCAN": 1.17, "HISS": 1.37, "r²SCAN": 0.31}, "barrier_rests_on_an_extended_curve_in": "HSE06", "barrier_on_the_curves_eV": {"HSE06": 0.08, "DD-r²SCAN": "not found, as the level stops moving", "HISS": "not found, as the level stops moving"}, "Marcus's_barrier_eV": {"HSE06": 0.0, "DD-r²SCAN": 0.0, "HISS": 0.0}, "emitted_light_eV": {"HSE06": 0.21, "DD-r²SCAN": 0.32, "HISS": 0.39}, "absorbed_light_that_frees_the_carrier_eV": {"HSE06": 2.48, "DD-r²SCAN": 2.66, "HISS": 2.96, "r²SCAN": 1.79}, "doubts_on_the_cross_section": "A point charge overstates the repulsion of so heavy or weakly screened a carrier.", "direct_multiphonon_cross_section_at_300_K_cm²": {"HSE06": 3.4e-18, "r²SCAN": 4.3e-19}, "in_HSE06": {"coupling_eV_per_u½Å": 0.015, "coupling_taken_at": "Ga_N(+3)", "Sommerfeld_factor_at_300_K": 7.2e-05, "coefficient_at_300_K_cm³_per_s": 3.4e-11, "cross_section_cm²": {"150 K": 2.4e-19, "450 K": 1.1e-17}, "its_activation_energy_near_300_K_eV": 0.08}}, "agreement_between_methods": {"the_level_lies": {"in the gap's lower half": "HSE06, DD-r²SCAN, HISS and r²SCAN"}, "the_lower_barrier_on_the_curves_is": {"the hole's": "HSE06 and r²SCAN"}, "the_electron's_capture_is": {"inverted": "HSE06, DD-r²SCAN, HISS and r²SCAN"}, "the_hole's_capture_is": {"inverted": "HSE06, DD-r²SCAN and HISS", "not inverted": "r²SCAN"}, "range_of_λ_among_the_hybrids_as_percent_of_its_mean": 13}, "atoms_in_HSE06": {"orbital_that_takes_the_carrier": "By Löwdin's projections at x = 0.5 and one k-point, which can make like atoms differ, it has 33% on Ga1 (mostly p), 11% on Ga5 (mostly p), 11% on Ga3 (mostly p), 7% on N1 (mostly p), 6% on N2 (mostly p) and 6% on N3 (mostly p), and 4% on the half of the atoms that is furthest from the defect.", "bonds_and_near_distances_that_change_most_Å_from_+3_to_+2": ["N1–Ga1 2.122 → 3.134", "N2–Ga1 2.122 → 3.117", "Ga2–Ga1 3.395 → 2.553", "N1–Ga7 2.112 → 1.970", "N2–Ga8 2.117 → 1.980", "Ga6–N1 2.044 → 1.969"], "columns": "atom | place at x = 0, in Å from the defect's middle | move to x = 1, in Å | moments at x = 0 and 1, in μB | Bader charges likewise", "nearest_atoms": ["Ga1 | 0.00 0.60 -0.17 | 0.00 -1.10 0.19 | 0.28 0.65 | 0.35 -0.03", "N1 | -1.52 2.05 0.14 | -0.10 0.13 0.02 | 0.01 0.04 | -1.67 -1.65", "N2 | 1.52 2.05 0.15 | 0.09 0.12 0.02 | 0.01 0.03 | -1.67 -1.65", "Ga2 | 0.00 -2.62 0.89 | 0.01 -0.24 0.09 | 0.03 0.03 | 1.56 1.52", "Ga3 | 2.01 0.38 1.09 | -0.07 0.08 -0.11 | 0.06 0.17 | 1.47 1.40", "Ga4 | 0.00 -0.60 -2.23 | 0.00 -0.02 -0.10 | 0.12 0.16 | 1.45 1.44", "Ga5 | -2.01 0.38 1.09 | 0.08 0.09 -0.12 | 0.06 0.18 | 1.47 1.39", "Ga6 | -1.62 2.16 -1.89 | 0.02 0.01 0.09 | 0.02 0.01 | 1.69 1.70", "N3 | 3.26 -0.62 0.16 | 0.04 0.03 0.01 | 0.00 0.07 | -1.65 -1.66", "N4 | -3.26 -0.62 0.16 | -0.03 0.04 0.01 | 0.00 0.07 | -1.65 -1.66", "Ga7 | -3.23 3.10 0.81 | 0.01 0.03 0.00 | 0.00 0.01 | 1.68 1.69", "Ga8 | 3.23 3.10 0.82 | -0.01 0.02 -0.01 | 0.00 0.01 | 1.68 1.68"]}, "curves_in_HSE06": {"columns": "x | Q in u½Å | the cell's energy in eV above its own minimum, of Ga_N(+3) | of Ga_N(+2). Brackets mark a point that the curve leaves out, as one charge's electrons are changing their state there or before it, and a dash one that wasn't obtained.", "points": ["-0.53 | -5.42 | 2.613 | –", "-0.41 | -4.18 | 1.425 | –", "-0.29 | -2.95 | 0.633 | –", "-0.18 | -1.87 | 0.227 | (1.857)", "0.00 | 0.00 | 0.000 | 1.281", "0.10 | 1.01 | 0.045 | 1.014", "0.20 | 2.03 | 0.151 | 0.810", "0.30 | 3.04 | 0.282 | 0.648", "0.40 | 4.05 | 0.411 | 0.511", "0.50 | 5.06 | 0.520 | 0.389", "0.60 | 6.08 | 0.599 | 0.277", "0.70 | 7.09 | 0.648 | 0.174", "0.80 | 8.10 | 0.672 | 0.087", "0.90 | 9.12 | 0.683 | 0.024", "1.00 | 10.13 | 0.696 | 0.000", "1.25 | 12.62 | (0.831) | 0.213", "1.40 | 14.16 | – | 0.640", "1.56 | 15.82 | – | 1.380", "1.74 | 17.59 | – | 2.777"]}, "host_crystal": {"primitive_cell_Å": ["3.1839 0.0000 0.0000", "-1.5920 2.7574 0.0000", "0.0000 0.0000 5.1846"], "supercell_matrix": [[3, -1, 1], [-2, -3, 2], [1, -2, -2]], "nearest_image_Å": 12.6, "means_over_directions_in_r²SCAN": {"optical_permittivity": 5.43, "static_permittivity": 9.95, "mean_longitudinal_optical_phonon_meV": 91}, "masses_of_one_band_and_valley_in_HSE06": {"electron": {"density_of_states": 0.2, "harmonic_mean": 0.2}, "hole": {"density_of_states": 1.4, "harmonic_mean": 0.51}}}, "notes_on_the_results": {"notes_with_values_in_HSE06_unless_they_name_another_method": ["Ga_N(+3) is never the lowest charge (a negative U), by at least 0.01 eV: +4 and +2 are equal at 1.01 eV from the valence band's edge.", "This Ga_N(+2) lies 0.05 eV above the lowest that was found at that charge. The level between the two charges' lowest states is at 1.00 eV from the valence band's edge.", "At the other charge's structure Ga_N(+2) has a lower electronic state than the one whose values are given: by 0.38 eV in r²SCAN (net spin 0 μB).", "In HSE06, DD-r²SCAN, HISS and r²SCAN an atom moves by over 0.6 Å, so one straight vibration describes the change only roughly.", "In DD-r²SCAN and HISS the level stops moving along the line before it reaches the valence band. An excited state, which an extended curve may follow, or other motions could still take it there, so this doesn't show that holes are captured slowly.", "In r²SCAN the carrier changes its orbital on the defect between the minima. The curves keep to one orbital, so barriers beyond that change are less sure."]}, "run_times": ["HSE06 relaxation and search for lower electronic states in our DFT code, 3 runs (156 atoms): 21 to 41 s each on one H200.", "HSE06 in our DFT code: both charges' relaxations, the points of both curves, and the searches for lower electronic states (156 atoms): 276 s on one H200.", "HSE06 relaxation of the perfect supercell, and band edges in the primitive cell, in our DFT code (156 atoms): 19 s on one H200.", "HSE06 electron–phonon couplings with the band edges in our DFT code (156 atoms): 133 s on one H200.", "DD-r²SCAN in our DFT code: both charges' relaxations, the points of both curves, and the searches for lower electronic states (156 atoms): 391 s on one H200.", "DD-r²SCAN relaxation of the perfect supercell, and band edges in the primitive cell, in our DFT code (156 atoms): 17 s on one H200.", "HISS in our DFT code: both charges' relaxations, the points of both curves, and the searches for lower electronic states (156 atoms): 308 s on one H200.", "HISS relaxation of the perfect supercell, and band edges in the primitive cell, in our DFT code (156 atoms): 28 s on one H200.", "r²SCAN in our DFT code: both charges' relaxations, the points of both curves, and the searches for lower electronic states (156 atoms): 1,326 s on 32 vCPUs (AMD EPYC).", "r²SCAN relaxation of the perfect supercell, and band edges in the primitive cell, in our DFT code (156 atoms): 12 s on one H200."]}